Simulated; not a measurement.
{"formula": "ScMgZrPd", "space_group": "P4mm", "property": "plasma frequency and Fermi velocity", "method": {"name": "r²SCAN", "program": "The DFT code and BoltzTraP2 26.3.1", "known_error": "In our tests on 28 metals, its plasma frequencies missed the measured ones by 13% in the median and were mostly too high, most of all in the magnets Fe and FeSn, at 1.7 and 2.6 times the measured."}, "notes": ["BoltzTraP2 interpolated the bands from 234 irreducible k-points. The sums over the Fermi surface are at 300 K, without spin–orbit coupling. The plasma frequency is Drude's, unscreened. All electrons are taken to have one mean free path λ, which isn't calculated. Correlations that make electrons heavier are left out."], "structure": {"cell": {"a": 3.277, "c": 7.4}, "sites": [["Sc", "1a", 0, 0, 0], ["Mg", "1a", 0, 0, 0.4214], ["Zr", "1b", 0.5, 0.5, 0.7146], ["Pd", "1b", 0.5, 0.5, 0.2155]], "relaxed_in": "r²SCAN", "starting_structure": "a calculated one from the Alexandria database"}, "values": {"plasma_frequency_eV": 3.62, "rms_fermi_velocity_1e5_m_per_s": 3.22, "resistivity_times_mean_free_path_1e-16_ohm_m2": 13.9, "lowest_plasma_frequency_eV": 3.51, "highest_plasma_frequency_eV": 3.83, "resistivity_times_mean_free_path_along_best_axis_1e-16_ohm_m2": 12.4, "resistivity_times_mean_free_path_along_worst_axis_1e-16_ohm_m2": 14.9}, "ground_state": {"method": "r²SCAN", "program": "dft", "energy_above_hull_meV_per_atom": 81, "magnetic_order": "none"}, "notes_on_the_results": {"notes": ["The plasma frequency is 3.51 eV in the ab plane and 3.83 along c, with a root mean square of 3.62. On their own k-mesh, these sums have 0.96 states per eV and atom at the Fermi level.", "The resistivity times λ is 14.9 × 10⁻¹⁶ Ω m² in the ab plane and 12.4 along c, with a harmonic mean of 13.9."]}, "run_times": {"this_property": ["r²SCAN single point with band energies, 3 runs (4 atoms, 576 k-points): from 16 s (bands at 234 k-points) to 23 s (bands at 105 k-points) on 4 vCPUs (AMD EPYC), summing to 61 s.", "BoltzTraP2, band interpolation and Boltzmann transport, 2 runs (4 atoms, 3 bands): 5 s (105 irreducible k-points) and 5 s (234 irreducible k-points) on 4 vCPUs (AMD EPYC).", "Together these used 4.7 vCPU-minutes."]}}